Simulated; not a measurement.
{"material": "amorphous La₀.₉Ti₀.₁O₁.₅₅ on monolayer WSe₂", "family": "amorphous insulators on monolayer channels", "design": {"channel": "WSe2", "host": "La", "guest": "Ti", "share": 0.1, "nitrogen": 0}, "what": "one periodic stack of amorphous La₀.₉Ti₀.₁O₁.₅₅ and monolayer WSe₂, with two interfaces", "formula": "La38Ti4W12H8O69Se24", "method": "A stack is periodic, with one perfect trigonal prismatic sheet of 12 formula units between the two faces of a film of the insulator. The film was melted and quenched alone by the learned potential PET-MAD, with every mass set to 25 u, and four hydrogens on each face, which extra anions balance (two H₂O in an oxide). Restraints kept it within 21 Å, the anions apart, and each hydrogen on an anion near its face. That potential, with D3's dispersion, laid the sheet on the film and set the stack's height. Then r²SCAN+rVV10 relaxed its atoms for up to about eight steps at Γ, and r²SCAN at one other k-point lined up the sheet and the film's middle by the potentials at their atoms. The insulator's edges are medians over 6 cells of the glass alone, which PET-MAD quenched and r²SCAN relaxed. They are from PBE0 with 1/ε∞ of exact exchange, in one snapshot of PET-MAD's zero-point and 300 K vibrations. The sheet is cut from the 2H crystal, as r²SCAN+rVV10 relaxes that. Its edges are the free sheet's in HSE06, each moved as spin–orbit coupling moves r²SCAN's. The code is our DFT code, but for the crystal, the spin–orbit shifts and the glass's ε∞, which are VASP's.", "check_against_measurements": {"summary": "This method failed its check, against 20 barriers for holes by photoemission on MoS₂ and WS₂ of one or more layers. A change of insulator was 1.31 eV off (root mean square), where 0.5 was allowed and predicting no change gives 1.28. The values were 1.0 eV off, and the worst, one each of TiO₂ and ZnO, 2.5 eV. Three changes of channel on silica were 0.95 eV off, against 0.57. Six conduction edges by internal photoemission were from 0.4 eV too low to 1.4 eV too high. These figures are from before hydrogen was tethered to the anions in the melt. The channel's gap, which the barrier for electrons subtracts, is unchecked, as are the density, the permittivity and the bonds.", "properties": {}}, "caveats": ["The barriers rest on the dipoles of the film's faces, which the potential and the assumed amount of hydrogen set, and the standard errors leave that out. The potential feels no long-range field, and nothing keeps a film unpolarised. So a stack's barriers are for the film's middle, between faces whose own can differ by 2 eV. An insulator that is grown on a sheet may meet it quite differently, and its screening of the sheet's gap isn't included.", "A stack has a gap if r²SCAN gives it over 0.3 eV at its one k-point. The others are averaged in, and the mean is unsound if they are the majority.", "By our own rule, a cell is partly crystallised if its cations' strongest Bragg peak is over half a perfect crystal's. Glassy ones have 0.15 to 0.4 of it, and some lie between.", "The hybrid's gaps of these glasses can miss those of real films by about 2 eV either way. Silica's is 9.9 eV against a measured 8.9 (Afanas'ev and Stesmans, 2000).", "The quick quench leaves defects in some films, such as molecules of water, or silicon with under four anions."], "this_stack": {"electron_barrier_ev": 2.896, "hole_barrier_ev": 0.46, "r2scan_gap_at_one_k_point_ev": 1.619}, "mean_of_all_stacks": {"electron_barrier_ev": 3.051, "hole_barrier_ev": 0.302, "percent_with_a_gap": 100.0}, "partly_crystallised": false, "strongest_bragg_peak_of_the_cations": 0.393, "closest_pair_across_without_hydrogen": {"atoms": "Se–O", "angstrom": 3.11}, "hydrogens_on_no_anion": 0, "oxygens_with_two_or_more_hydrogens": 1, "quench_ps": 14.7, "structure_from_learned_potential": {"lattice_angstrom": [[11.424, 0.0, 0.0], [-5.712, 9.894, 0.0], [0.0, 0.0, 24.595]], "sites_fractional": [["W", 0.176, 0.699, 0.0683], ["Se", 0.8435, 0.3679, 0.9997], ["Se", 0.8443, 0.368, 0.1341], ["W", 0.346, 0.0361, 0.0679], ["Se", 0.0111, 0.7014, 0.0013], ["Se", 0.0096, 0.6999, 0.1361], ["W", 0.1805, 0.2035, 0.0666], ["Se", 0.8454, 0.8687, 0.9996], ["Se", 0.8426, 0.868, 0.1357], ["W", 0.3445, 0.5344, 0.0665], ["Se", 0.0114, 0.2009, 0.9995], ["Se", 0.0134, 0.2018, 0.133], ["W", 0.512, 0.868, 0.0675], ["Se", 0.1776, 0.5351, 0.9995], ["Se", 0.1779, 0.5326, 0.1352], ["W", 0.5107, 0.3685, 0.0668], ["Se", 0.1777, 0.0335, 0.0015], ["Se", 0.1774, 0.0349, 0.1347], ["W", 0.6781, 0.7029, 0.0669], ["Se", 0.3453, 0.3686, 0.9983], ["Se", 0.3457, 0.3696, 0.1341], ["W", 0.8433, 0.0335, 0.067], ["Se", 0.5111, 0.7024, 0.9993], ["Se", 0.5104, 0.7004, 0.1347], ["W", 0.6765, 0.2005, 0.0674], ["Se", 0.3428, 0.8675, 0.0017], ["Se", 0.3439, 0.8663, 0.1347], ["W", 0.844, 0.5355, 0.0675], ["Se", 0.511, 0.2013, 0.9994], ["Se", 0.5115, 0.2032, 0.1351], ["W", 0.009, 0.8665, 0.0684], ["Se", 0.6782, 0.5352, 0.9997], ["Se", 0.6768, 0.5362, 0.1343], ["W", 0.0118, 0.3689, 0.0668], ["Se", 0.6772, 0.0347, 0.9996], ["Se", 0.6774, 0.0341, 0.1349], ["La", 0.6902, 0.4647, 0.4291], ["O", 0.2839, 0.0605, 0.3502], ["O", 0.7727, 0.0021, 0.6415], ["O", 0.2498, 0.2277, 0.2504], ["O", 0.558, 0.5714, 0.4633], ["O", 0.4926, 0.1036, 0.6158], ["O", 0.4177, 0.3787, 0.7554], ["O", 0.3621, 0.0039, 0.2507], ["La", 0.008, 0.1798, 0.4297], ["O", 0.0736, 0.1351, 0.7559], ["La", 0.4475, 0.251, 0.2945], ["O", 0.0107, 0.785, 0.5799], ["Ti", 0.6186, 0.8495, 0.6882], ["O", 0.8649, 0.8383, 0.2834], ["O", 0.7946, 0.7371, 0.6602], ["La", 0.9755, 0.7684, 0.4871], ["O", 0.4037, 0.6953, 0.4018], ["O", 0.1161, 0.6762, 0.8806], ["La", 0.6429, 0.1235, 0.4177], ["La", 0.6145, 0.5383, 0.7016], ["La", 0.682, 0.8095, 0.437], ["O", 0.8634, 0.2458, 0.7217], ["La", 0.7847, 0.3453, 0.2723], ["O", 0.0919, 0.1782, 0.6192], ["O", 0.3587, 0.8285, 0.5707], ["La", 0.5782, 0.3069, 0.5679], ["O", 0.33, 0.7254, 0.7891], ["O", 0.4792, 0.4382, 0.6075], ["O", 0.8481, 0.3365, 0.4263], ["O", 0.6363, 0.42, 0.2527], ["O", 0.7208, 0.8786, 0.7504], ["La", 0.034, 0.9166, 0.3486], ["O", 0.4393, 0.592, 0.8652], ["O", 0.7588, 0.2329, 0.5705], ["O", 0.0343, 0.4917, 0.6047], ["La", 0.2949, 0.6392, 0.628], ["O", 0.1922, 0.7545, 0.6634], ["O", 0.8708, 0.1858, 0.2464], ["La", 0.2427, 0.3208, 0.5508], ["O", 0.8243, 0.7222, 0.4011], ["O", 0.1007, 0.3994, 0.8055], ["O", 0.061, 0.8089, 0.7896], ["O", 0.0125, 0.4508, 0.2869], ["La", 0.5781, 0.6319, 0.557], ["O", 0.5409, 0.9464, 0.7068], ["O", 0.5517, 0.2445, 0.4676], ["O", 0.3982, 0.9539, 0.4121], ["O", 0.8767, 0.7083, 0.887], ["O", 0.3322, 0.9564, 0.8437], ["La", 0.3627, 0.4655, 0.4069], ["La", 0.1019, 0.8967, 0.8763], ["La", 0.4386, 0.2101, 0.8238], ["O", 0.3276, 0.17, 0.5496], ["La", 0.2525, 0.9485, 0.5972], ["O", 0.5159, 0.4223, 0.3599], ["La", 0.9361, 0.2471, 0.6279], ["La", 0.0311, 0.535, 0.3733], ["O", 0.7741, 0.0218, 0.3918], ["O", 0.1039, 0.9645, 0.6735], ["Ti", 0.3263, 0.924, 0.346], ["O", 0.9194, 0.9522, 0.8407], ["Ti", 0.4375, 0.7137, 0.3292], ["O", 0.3439, 0.5429, 0.3063], ["O", 0.62, 0.189, 0.7926], ["La", 0.8833, 0.5666, 0.8252], ["La", 0.7097, 0.6148, 0.3053], ["O", 0.7959, 0.8252, 0.5217], ["O", 0.0077, 0.111, 0.3311], ["O", 0.3792, 0.1125, 0.7325], ["O", 0.4265, 0.8592, 0.3029], ["O", 0.3373, 0.5655, 0.5406], ["O", 0.7019, 0.4108, 0.6607], ["La", 0.0642, 0.1872, 0.8453], ["O", 0.228, 0.1402, 0.8668], ["O", 0.6054, 0.8863, 0.8633], ["O", 0.0192, 0.2647, 0.5198], ["O", 0.6363, 0.4302, 0.8611], ["La", 0.271, 0.8712, 0.748], ["La", 0.2368, 0.197, 0.6957], ["La", 0.7872, 0.9835, 0.2988], ["La", 0.3342, 0.5299, 0.7741], ["O", 0.9738, 0.5306, 0.7401], ["O", 0.8235, 0.5084, 0.3414], ["O", 0.577, 0.9231, 0.4838], ["La", 0.3059, 0.1032, 0.4566], ["O", 0.1585, 0.7866, 0.3515], ["O", 0.0733, 0.6225, 0.4647], ["O", 0.4866, 0.6616, 0.705], ["La", 0.6101, 0.191, 0.6996], ["La", 0.1209, 0.331, 0.2865], ["O", 0.215, 0.9007, 0.5008], ["O", 0.1267, 0.3827, 0.3805], ["O", 0.0537, 0.9904, 0.4372], ["La", 0.9345, 0.4187, 0.5154], ["La", 0.3179, 0.7672, 0.4813], ["O", 0.7775, 0.511, 0.5177], ["La", 0.9196, 0.9245, 0.605], ["La", 0.7128, 0.0538, 0.8036], ["La", 0.9527, 0.6165, 0.6482], ["O", 0.6134, 0.7586, 0.3314], ["La", 0.7087, 0.7427, 0.8559], ["La", 0.5992, 0.9889, 0.5741], ["O", 0.7603, 0.6488, 0.7785], ["O", 0.1578, 0.4315, 0.6959], ["O", 0.6056, 0.1817, 0.3277], ["La", 0.3762, 0.7885, 0.8753], ["La", 0.9347, 0.8896, 0.7447], ["O", 0.5515, 0.779, 0.6137], ["O", 0.8649, 0.2008, 0.8716], ["O", 0.2458, 0.2756, 0.457], ["Ti", 0.0185, 0.3997, 0.7426], ["H", 0.4055, 0.9475, 0.2563], ["H", 0.8753, 0.176, 0.2075], ["H", 0.3004, 0.9629, 0.2204], ["H", 0.2009, 0.154, 0.2257], ["H", 0.824, 0.2044, 0.9052], ["H", 0.0858, 0.6266, 0.9142], ["H", 0.6436, 0.4313, 0.9002], ["H", 0.4171, 0.5215, 0.8915]]}, "structure_after_r2scan": {"lattice_angstrom": [[11.424, 0.0, 0.0], [-5.712, 9.894, 0.0], [0.0, 0.0, 24.595]], "sites_fractional": [["W", 0.1868, 0.7175, 0.0669], ["Se", 0.855, 0.3868, 0.9983], ["Se", 0.8554, 0.3861, 0.1342], ["W", 0.356, 0.0533, 0.0671], ["Se", 0.0207, 0.7194, 0.9995], ["Se", 0.0213, 0.719, 0.1355], ["W", 0.1913, 0.2203, 0.0666], ["Se", 0.8563, 0.8872, 0.9981], ["Se", 0.8546, 0.8869, 0.1347], ["W", 0.3562, 0.5524, 0.0664], ["Se", 0.0242, 0.22, 0.9983], ["Se", 0.0251, 0.2207, 0.1334], ["W", 0.5226, 0.8851, 0.0658], ["Se", 0.1896, 0.5527, 0.9985], ["Se", 0.1889, 0.5516, 0.1347], ["W", 0.5228, 0.387, 0.0669], ["Se", 0.1893, 0.0526, 0.9996], ["Se", 0.1888, 0.0522, 0.1348], ["W", 0.6894, 0.7201, 0.0661], ["Se", 0.3568, 0.3862, 0.9982], ["Se", 0.3568, 0.3872, 0.1349], ["W", 0.8558, 0.0533, 0.0661], ["Se", 0.5222, 0.7188, 0.998], ["Se", 0.5227, 0.7193, 0.1344], ["W", 0.688, 0.2196, 0.0663], ["Se", 0.3536, 0.886, 0.9995], ["Se", 0.3554, 0.8835, 0.1334], ["W", 0.8544, 0.5533, 0.0668], ["Se", 0.5215, 0.2196, 0.9985], ["Se", 0.5222, 0.2201, 0.135], ["W", 0.0212, 0.8856, 0.0673], ["Se", 0.689, 0.553, 0.9984], ["Se", 0.6888, 0.5545, 0.1349], ["W", 0.0226, 0.3865, 0.0661], ["Se", 0.6885, 0.0531, 0.9983], ["Se", 0.6869, 0.0513, 0.1336], ["La", 0.6899, 0.4575, 0.4288], ["O", 0.2797, 0.054, 0.3474], ["O", 0.7706, 0.9957, 0.6453], ["O", 0.2471, 0.22, 0.2438], ["O", 0.5604, 0.574, 0.4615], ["O", 0.4903, 0.0981, 0.6152], ["O", 0.4102, 0.3739, 0.7566], ["O", 0.3728, 0.01, 0.2471], ["La", 0.0092, 0.1775, 0.428], ["O", 0.0726, 0.1311, 0.7559], ["La", 0.4439, 0.2475, 0.294], ["O", 0.0087, 0.7807, 0.5806], ["Ti", 0.6155, 0.8457, 0.6903], ["O", 0.8548, 0.8292, 0.2821], ["O", 0.7967, 0.7308, 0.6631], ["La", 0.9751, 0.7608, 0.4882], ["O", 0.3481, 0.6698, 0.3924], ["O", 0.1128, 0.6753, 0.8844], ["La", 0.6403, 0.1168, 0.4187], ["La", 0.6083, 0.532, 0.7012], ["La", 0.696, 0.8126, 0.4386], ["O", 0.8606, 0.2415, 0.7243], ["La", 0.7835, 0.3411, 0.2769], ["O", 0.0894, 0.1698, 0.619], ["O", 0.3587, 0.8235, 0.5708], ["La", 0.5758, 0.3021, 0.5681], ["O", 0.3285, 0.7263, 0.7884], ["O", 0.4735, 0.4319, 0.6077], ["O", 0.8489, 0.3297, 0.4251], ["O", 0.6365, 0.4157, 0.2508], ["O", 0.7146, 0.8747, 0.7548], ["La", 0.0282, 0.9055, 0.349], ["O", 0.4376, 0.5951, 0.8656], ["O", 0.7578, 0.2252, 0.573], ["O", 0.0311, 0.484, 0.6045], ["La", 0.2919, 0.6338, 0.6274], ["O", 0.1894, 0.7466, 0.6634], ["O", 0.8629, 0.177, 0.2456], ["La", 0.2393, 0.3146, 0.5496], ["O", 0.8266, 0.7179, 0.3995], ["O", 0.0914, 0.3992, 0.8081], ["O", 0.0527, 0.803, 0.7921], ["O", 0.0148, 0.4488, 0.2854], ["La", 0.5732, 0.6261, 0.5563], ["O", 0.5359, 0.9413, 0.7067], ["O", 0.5509, 0.2382, 0.4678], ["O", 0.3972, 0.95, 0.4111], ["O", 0.8631, 0.7037, 0.8915], ["O", 0.3257, 0.9551, 0.8445], ["La", 0.365, 0.4667, 0.4067], ["La", 0.0955, 0.8938, 0.8767], ["La", 0.4348, 0.206, 0.8237], ["O", 0.3236, 0.1638, 0.5488], ["La", 0.2521, 0.9431, 0.5963], ["O", 0.5127, 0.4148, 0.3599], ["La", 0.936, 0.2422, 0.6303], ["La", 0.0413, 0.5345, 0.3735], ["O", 0.777, 0.0217, 0.3917], ["O", 0.1058, 0.9559, 0.6767], ["Ti", 0.3263, 0.92, 0.3446], ["O", 0.9209, 0.9511, 0.8422], ["Ti", 0.424, 0.7023, 0.3253], ["O", 0.3477, 0.5353, 0.2975], ["O", 0.6209, 0.1914, 0.7932], ["La", 0.8728, 0.5626, 0.8271], ["La", 0.7032, 0.6087, 0.3071], ["O", 0.7959, 0.8194, 0.5238], ["O", 0.0074, 0.1035, 0.3277], ["O", 0.3797, 0.1092, 0.7322], ["O", 0.4223, 0.8533, 0.298], ["O", 0.3356, 0.5605, 0.5384], ["O", 0.6966, 0.4051, 0.6601], ["La", 0.0637, 0.1853, 0.8445], ["O", 0.2257, 0.1412, 0.8722], ["O", 0.6063, 0.8955, 0.8679], ["O", 0.0174, 0.2579, 0.5185], ["O", 0.63, 0.4146, 0.8646], ["La", 0.2615, 0.8673, 0.7462], ["La", 0.2369, 0.1914, 0.6953], ["La", 0.7823, 0.9771, 0.3005], ["La", 0.3274, 0.5257, 0.7735], ["O", 0.9643, 0.5285, 0.7416], ["O", 0.8234, 0.5046, 0.3418], ["O", 0.5752, 0.9131, 0.4833], ["La", 0.3041, 0.0985, 0.4556], ["O", 0.1569, 0.7829, 0.349], ["O", 0.07, 0.6143, 0.465], ["O", 0.4839, 0.6563, 0.7065], ["La", 0.6082, 0.1857, 0.6989], ["La", 0.1193, 0.3256, 0.2848], ["O", 0.213, 0.8942, 0.4999], ["O", 0.1278, 0.3764, 0.3768], ["O", 0.0476, 0.9836, 0.4364], ["La", 0.9307, 0.4092, 0.5155], ["La", 0.3161, 0.7616, 0.4804], ["O", 0.7747, 0.5047, 0.5179], ["La", 0.9175, 0.9181, 0.6063], ["La", 0.7143, 0.0585, 0.8039], ["La", 0.9478, 0.6101, 0.648], ["O", 0.6002, 0.7494, 0.3382], ["La", 0.7037, 0.7488, 0.8534], ["La", 0.5982, 0.9818, 0.575], ["O", 0.7527, 0.6426, 0.7805], ["O", 0.1516, 0.4304, 0.698], ["O", 0.5995, 0.1763, 0.3286], ["La", 0.3731, 0.7895, 0.8732], ["La", 0.9309, 0.8856, 0.745], ["O", 0.5522, 0.7728, 0.615], ["O", 0.8636, 0.1878, 0.8785], ["O", 0.2472, 0.2738, 0.4556], ["Ti", 0.0123, 0.3996, 0.7446], ["H", 0.4062, 0.9447, 0.2552], ["H", 0.8649, 0.1702, 0.2067], ["H", 0.2942, 0.9629, 0.2243], ["H", 0.1747, 0.1267, 0.2445], ["H", 0.8049, 0.1336, 0.9076], ["H", 0.0816, 0.6043, 0.9111], ["H", 0.6358, 0.4394, 0.9024], ["H", 0.4198, 0.5175, 0.8873]]}, "definitions": "The barrier for holes is the channel's valence edge less the insulator's, and that for electrons is the insulator's conduction edge less the channel's. By our own rule, the glass's valence edge passes over one filled level for every 20 anions, which in oxides usually puts it 0.2 to 0.7 eV under the highest, and with nitrogen can put it further. Its conduction edge passes over up to as many empty levels that are spread over fewer than ten atoms.", "run_times": ["r²SCAN and HSE06 on the channel in our DFT code, 2 runs (3 to 12 atoms): 24 to 45 s each on 16 vCPUs (AMD EPYC, Intel Xeon).", "melt, quench and vibrations of the glass with PET-MAD, 6 runs (92 atoms): 1,781 to 1,910 s each on 4 vCPUs (AMD EPYC).", "r²SCAN relaxation of the glass in our DFT code, 6 runs (92 atoms): 167 to 620 s each on 16 vCPUs (AMD EPYC).", "levels of the glass in our DFT code, once with HSE06 and twice with dielectric-dependent PBE0, 6 runs (92 atoms): 241 to 458 s each on 16 vCPUs (AMD EPYC, Intel Xeon).", "melt and quench of the film with PET-MAD, 16 runs (119 atoms): 1,855 to 2,255 s each on 4 vCPUs (AMD EPYC).", "relaxation of the sheet on the film with PET-MAD and D3, 16 runs (155 atoms): 254 to 680 s each on 4 vCPUs (AMD EPYC).", "r²SCAN+rVV10 relaxation of the stack in our DFT code, 15 runs (155 atoms): 105 to 240 s each on 16 vCPUs (AMD EPYC, Intel Xeon).", "r²SCAN+rVV10 relaxation of the stack in our DFT code, with no result as it stopped with an error, 2 runs: 330 to 452 s each on 16 vCPUs (AMD EPYC)."]}